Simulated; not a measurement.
{"formula": "Ta3SiC2", "space_group": "P6_3/mmc", "property": "surface energy and work function", "of": {"face": "(1 0 -1 1)", "terminations": ["Si (out of SiC), with Ta (out of 3 Ta) at 0.61 Å, Ta at 1.19 Å, C (out of SiC) at 1.32 Å, Ta at 2.02 Å, C at 2.28 Å, SiC at 2.71 Å and 3 Ta at 3.38 Å beneath it as cut", "Ta, with C at 1.09 Å, Si (out of SiC) at 1.51 Å, 2 Ta (out of 3 Ta) at 2.15 Å, Ta at 2.70 Å, C (out of SiC) at 2.83 Å and C at 3.28 Å beneath it as cut"]}, "method": {"name": "r²SCAN on a slab", "program": "dft", "known_error": "In our r²SCAN tests, work functions were 0.2 eV too low on average and up to 0.7 (37 faces of 16 crystals), and five elements' mean surface energies within 21% of measurement; compounds' are untested."}, "notes": ["The surface stress is rough: in our test on one face of a metal, it went from 0.8 to 1.9 N/m with the mesh and the thickness.", "The cut isn't flat, but goes round some atoms.", "The cut breaks 35.2 Ta–Ta (3.11 to 3.15 Å), 14.1 Ta–C (2.19 to 2.24 Å) and 8.8 Ta–Si (2.66 Å) bonds per nm², for the two new faces together.", "The slab's two sides differ, so its energy and stress are their means, and any pair of numbers is in the order of the terminations.", "The slab is bare and stoichiometric. A learned potential (PET-OMat) chose its cut and starting positions, from which r²SCAN relaxed it, with its middle held. A reconstruction may have been missed, and no other thickness was tried.", "The values leave out spin–orbit coupling."], "values": {"mean_surface_energy_J_per_m2": 2.02, "work_function_eV": [3.88, 3.84], "mean_tensile_surface_stress_averaged_over_directions_N_per_m": 4.3, "outer_atoms_move_out_from_slab_middle_A": [{"Si": -0.12}, {"Ta": -0.26}]}, "structure": {"cell": {"a": 3.155, "c": 17.813}, "sites": [["Ta", "2a", 0, 0, 0], ["Ta", "4f", "1/3", "2/3", 0.1415], ["Si", "2b", 0, 0, 0.25], ["C", "4f", "1/3", "2/3", 0.5728]], "relaxed_in": "r²SCAN", "starting_structure": "a calculated one from the Open Quantum Materials Database", "slab": {"atoms": 48, "thickness_A": 10.8, "surface_cell": {"a": 3.15, "b": 18.09, "gamma": 85.0}}}, "ground_state": {"method": "r²SCAN", "program": "dft", "energy_above_hull_meV_per_atom": 77, "magnetic_order": "none"}, "run_times": {"this_property": ["The learned potential PET-OMat, first guess at the structure, which DFT may not use (12 atoms): 7 s on 4 vCPUs (Intel Xeon).", "The learned potential PET-OMat, screening and relaxations of candidate slabs, 4 runs: from 32 s to 2.8 min (both of those: at most 112 atoms, 1 face) on 16 vCPUs, summing to 7.0 min.", "r²SCAN relaxation in a fixed cell (48 atoms, 36 k-points, cell with vacuum, 7 steps): 79 s on 16 vCPUs (AMD EPYC).", "r²SCAN single point (48 atoms, 72 k-points, cell with vacuum): 4 s on one H100 GPU.", "r²SCAN single point, 2 runs (12 atoms): 61 s (1,728 k-points) and 87 s (1,296 k-points) on 4 vCPUs (Intel Xeon 6975P-C).", "r²SCAN relaxation in a fixed cell, 3 runs (cell with vacuum): from 10 s (12 atoms, 144 k-points, 5 steps) to 91 s (48 atoms, 24 k-points, 7 steps) on 16 vCPUs (AMD EPYC), summing to 2.2 min.", "r²SCAN single point, 2 runs (12 atoms): 19 s (1,296 k-points) and 25 s (324 k-points, cell with vacuum) on 4 vCPUs (AMD EPYC).", "r²SCAN single point, 3 runs: from 25 s (24 atoms, 720 k-points) to 92 s (48 atoms, 54 k-points, cell with vacuum) on 16 vCPUs (AMD EPYC), summing to 2.5 min.", "Together these used 3.7 vCPU-hours and 4 s of an H100.", "These runs were for 4 cuts of its faces together."]}}